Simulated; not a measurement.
{"formula": "Pt7Ag4", "space_group": "C2/m", "property": "optical response and colour of a metal", "method": {"name": "r²SCAN", "program": "dft", "known_error": "In our tests on 21 metals, its reflectance near 633 nm missed the measured one by 4 percentage points in the median, but by 19 to 28 in copper, TiN and AuAl₂, and in an earlier test by 38 in VN."}, "notes": ["The spectrum is that of independent particles, without local fields or spin–orbit coupling. The free electrons' damping isn't calculated, but taken as 0.1 eV. The transitions between bands are smeared by 0.1 eV, and their lifetimes, which would smooth peaks and dips, are left out.", "A reflectance is a flat surface's at normal incidence, and the colour is that of its mirror reflection in daylight. They and ε are means over polarisations. The film is free-standing and has that mean ε, and the sunlight is AM1.5G. The sphere is far smaller than the wavelength, and a value for a range is a mean over photon energy.", "r²SCAN puts the filled d bands of Ag too high, so any transitions from them begin too low, in a true metal by some tenths of an eV.", "The lowest plasmon is taken as the first energy at which ε₁ rises through zero with an ε₂ under 2, or under 5 if that zero is sharp. The strongest peak of energy loss can lie far higher. Over 8 eV ε₁ often grazes zero, so the plasmon can be many eV wide, and another zero could have counted. Its energy hasn't been tested against measurement."], "structure": {"cell": {"a": 18.634, "b": 2.774, "c": 7.003, "beta": 105.44}, "sites": [["Pt", "2a", 0, 0, 0], ["Pt", "4i", 0.0813, 0, 0.7084], ["Pt", "4i", 0.1841, 0, 0.4504], ["Pt", "4i", 0.4485, 0, 0.6465], ["Ag", "4i", 0.2777, 0, 0.1867], ["Ag", "4i", 0.3618, 0, 0.9218]], "relaxed_in": "r²SCAN", "starting_structure": "a calculated one from the Alexandria database"}, "values": {"unscreened_plasma_energy_of_free_electrons_eV": 4.74, "least_unscreened_plasma_energy_over_polarisations_eV": 3.47, "polarisation_of_plasmon_and_onset": "in the direction in which the crystal conducts best", "lowest_plasmon_eV": 23.72, "interband_onset_eV": null, "reflectance_percent": {"450 nm": 63, "550 nm": 70, "633 nm": 74, "650 nm": 74}, "permittivity_at_633_nm": {"ε1": -18, "ε2": 19}, "interband_ε2": {"0.5 eV": 170, "0.75 eV": 86, "1 eV": 58, "1.25 eV": 40, "1.5 eV": 30, "2 eV": 18, "3 eV": 9.7, "5 eV": 4.8}, "plasmonic_quality_−ε1/ε2_at_633_nm": 0.94, "colour_CIELAB": {"L*": 87, "a*": 1, "b*": 6, "C*": 6}, "sunlight_absorbed_by_an_opaque_piece_percent": 26, "daylight_through_a_10_nm_film_percent": 24, "width_of_hyperbolic_range_eV": 0.0, "absorption_of_a_small_sphere_in_water_um2_per_um3": {"400 to 700 nm": 16, "700 to 1350 nm": 2.7}, "mean_interband_ε2_from_800_to_2500_nm": 67}, "ground_state": {"method": "r²SCAN", "program": "dft", "energy_above_hull_meV_per_atom": 26, "magnetic_order": "none"}, "notes_on_the_results": {"notes": ["The free electrons' plasma energy is 4.74 eV (6.2 along b, 4.1 at 35° from c and 3.5 at 50° from a). The plasmon is given for light polarised in the direction in which the crystal conducts best. That polarisation's ε₁ first rises through zero at 5.83 eV, but with an ε₂ of 4.0 that is too damped to count as a plasmon. With such a loss a zero counts only if its width is under a fifth of its energy, and this one's width is 4.12 eV. The lowest zero that is sharp, or has little loss, is the plasmon at 23.72 eV.", "For light polarised in the direction in which the crystal conducts best, the ε₂ of the transitions between bands is already over 1 at 0.3 eV, the lowest energy that is looked at, so no onset is given. A clear window, in which it stays under 1 just above the plasmon, is looked for only where the plasmon lies under 5 eV.", "At 633 nm, depending on the polarisation, the reflectance runs from 71 to 77%, a contrast of 7 points by the unrounded values.", "The absorption of a small sphere of it in water has no strong, clear peak between 0.5 and 5 eV, but rises to 96 μm² per μm³ by 5 eV. The sphere's plasmon needs ε₁ near −3.5 and a small ε₂.", "From 5.84 eV to 6.13 eV, ε₁ is negative for one polarisation and positive for another. But to count as hyperbolic it has to be larger in size than ε₂ in both, and no such range is 0.05 eV wide. Within that stretch it comes nearest at 5.95 eV, where ε is −0.18 + 4.0i perpendicular to the ab plane and 0.19 + 4.2i along b."]}, "run_times": {"this_property": ["r²SCAN single point with independent-particle optics (11 atoms, 400 k-points, 192 bands, k·p interpolation between the k-points): 96 s on 16 vCPUs (AMD EPYC)."]}}